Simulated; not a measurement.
{"formula": "MgCr6Ge6", "space_group": "Amm2", "property": "electric field gradients and quadrupole couplings", "method": {"name": "r²SCAN", "program": "dft", "known_error": "In our tests on 74 crystals, none a known magnet or with a U, 83 quadrupole couplings lay typically 10% from the measured ones, but small ones can be far off, and in four salts with nearly degenerate d orbitals Fe's Mössbauer splittings were mostly 1.6 to 3 times too large."}, "notes": ["The gradients are for atoms at rest. Vzz is the tensor's principal value of largest size. A coupling is the size of eQVzz/h, for the isotope's tabulated quadrupole moment Q (Stone, IAEA, INDC(NDS)-0833, 2021). A site's number counts its element's sites in the structure's order.", "The gradients are those of the magnetic state, whose order, uneven filling of the orbitals or slight distortion can give a site a gradient or an asymmetry that the structure's symmetry forbids. Where it makes a site's atoms differ, the largest is given. An NQR line leaves out the hyperfine field of that order, which would split it.", "The remaining notes are on the crystal's structure and ground state.", "r²SCAN puts the magnetic metals Cr, Fe and Co too low in energy beside many of their compounds, so one that has been made can seem unstable, most of all where that element is among its competing phases.", "r²SCAN can give a metal moments that are too large, or that the real one lacks, and can choose the wrong order.", "r²SCAN's large moments on Cr made several metals' volumes over 5% too large in our tests."], "caution": "The crystal's structure or ground state is in some doubt; see the notes after the results.", "structure": {"cell": {"a": 8.219, "b": 9.368, "c": 5.211}, "sites": [["Mg", "2a", 0, 0, 0], ["Cr", "4c", 0.2505, 0, 0.4716], ["Cr", "8f", 0.2505, 0.243, 0.2538], ["Ge", "4c", 0.338, 0, 0.973], ["Ge", "4d", 0, 0.1643, 0.5048], ["Ge", "4e", 0.5, 0.1648, 0.5098]], "relaxed_in": "r²SCAN", "starting_structure": "a guess, made by putting other elements into another crystal's structure, and relaxing or resizing it with learned potentials"}, "values": {"sites": {"Mg": {"Vzz_1e21_V_per_m2": -0.67, "asymmetry": 0.7, "Vzz_axis": "along a (towards a neighbouring Ge)", "isotope": "25Mg", "quadrupole_coupling_size_MHz": 3.21, "highest_NQR_line_MHz": 0.891}, "Cr1": {"Vzz_1e21_V_per_m2": -3.48, "asymmetry": 0.38, "isotope": "53Cr", "quadrupole_coupling_size_MHz": 12.6, "highest_NQR_line_MHz": 6.45}, "Cr2": {"Vzz_1e21_V_per_m2": -3.71, "asymmetry": 0.02, "isotope": "53Cr", "quadrupole_coupling_size_MHz": 13.5, "highest_NQR_line_MHz": 6.73}, "Ge1": {"Vzz_1e21_V_per_m2": -3.14, "asymmetry": 0.56, "isotope": "73Ge", "quadrupole_coupling_size_MHz": 14.9, "highest_NQR_line_MHz": 2.42}, "Ge2": {"Vzz_1e21_V_per_m2": -14.3, "asymmetry": 0.2, "isotope": "73Ge", "quadrupole_coupling_size_MHz": 67.5, "highest_NQR_line_MHz": 11.2}, "Ge3": {"Vzz_1e21_V_per_m2": -14.7, "asymmetry": 0.22, "isotope": "73Ge", "quadrupole_coupling_size_MHz": 69.8, "highest_NQR_line_MHz": 11.6}}}, "ground_state": {"method": "r²SCAN", "program": "dft", "energy_above_hull_meV_per_atom": 13, "magnetic_order": "antiferromagnetic"}, "notes_on_the_results": {"notes": ["At Cr1, Cr2, Ge1, Ge2 and Ge3, a coarser mesh of k-points may change the gradient by up to a quarter, or by 0.04 × 10²¹ V/m² where it is small.", "The remaining notes are on the crystal's structure and ground state.", "The crystal's relaxation began in space group P6/mmm with 13 atoms in the primitive cell, and didn't keep that symmetry.", "A non-collinear magnetic order, of which none was calculated, is likely to be lower."]}, "run_times": {"this_property": ["r²SCAN single point with electric field gradients, 2 runs (26 atoms, spin-polarised): 35 s (144 k-points) and 88 s (240 k-points) on 16 vCPUs (AMD EPYC)."]}}